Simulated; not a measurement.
{"subject": "A step of wet etching: the Si–O bond of Si(CH₃)₂(OH)–OSiH₃, attacked in water by H₂PO₄⁻, with 3 further water molecules", "context": "The cluster is a free molecule that stands for one site of a low-k organosilicate, with no lattice to hold it. The etchant is met in hot phosphoric acid. Clusters and etchants are crossed systematically, so this needn't be a workable etch, and one step's rate isn't a film's etch rate.", "cluster_smiles": "C[Si:1](C)(O)[O:2][SiH3]", "etchant_smiles": "[O-:3]P(O)(O)=O", "numbered_atoms": "1 is the centre, 2 leaves it, and 3 or an atom like it attacks. Protons on N, O, S and halogens are free to move, so the names are of the starting forms.", "total_charge": -1, "method": {"search": "A learned potential (OrbMol-v2), with a correction for the solvent that we fitted to DFT, searched at random for the complexes, intermediates and saddles, with protons passing directly or by way of the other molecules. It kept only paths on which the named etchant breaks the named bond, though a water may bind the centre too, and which leave the cluster's other bonds whole. So an attack by another of the molecules, on another bond or on a capping group may be faster. Most of that search ran on a quicker network that we taught to copy the potential, which then refined the lowest. All structures are closed shells, so no path by way of radicals, or of the solid's own electrons and holes, was searched.", "structures_and_vibrations": "B3LYP-D4 in PySCF, in a C-PCM continuum of water with SMD's radii (but at least 2 Å for metals), then converged the lowest candidates, followed each saddle downhill to both its ends by relaxations in short steps, and gave the vibrations, by differences of its forces. Its basis is def2-SVP on H to F, and def2-TZVP on heavier atoms without the main groups' f functions, with diffuse functions on N, chalcogens and halogens. Every structure, vibration and energy here is from DFT or beyond. ", "energies": "Final energies are single points by PySCF, in the def2-TZVPD basis with density fitting, in SMD's continuum of water at 25 °C, with SMD18's radii for Br and I and at least 2 Å for each metal. Elements past Kr have def2's scalar-relativistic core potentials, and there is no other relativity, no spin–orbit coupling and no counterpoise correction. The second continuum is C-PCM, with 1.2 times the van der Waals radii (1.32 Å for H, and at least 2.4 Å for metals) and no surface tensions. The values in a vacuum are on the same structures. There most ions with two or more negative charges don't bind their last electrons, which only the basis holds in. CCSD(T) is a composite estimate of its basis limit in a vacuum, with ωB97M-V's solvation energy added: Hartree–Fock in quadruple zeta, MP2's correlation extrapolated from triple and quadruple zeta (both by PySCF), and Psi4's DLPNO-CCSD(T) less its local MP2 in triple zeta, with its normal cut-offs, but for a tight one on pairs and looser ones on triples. The bases are jun-cc-pV(n+d)Z for H, B to F and Al to Cl, cc-pwCVnZ for the d block, and aug-cc-pwCVnZ less its highest diffuse shell for the heavier p block, with core potentials from Cu on. The d block's outer cores and the heavier p block's d shells are correlated, and other cores are frozen. On 14 small reactions of ours, the local approximation was 0.014 eV (0.6% of their mean size) from canonical CCSD(T) on average, and at most 0.04 eV (3%), and bound every complex a little too weakly.", "charges_and_bond_orders": "Charges, Wiberg's bond orders (both in intrinsic atomic orbitals) and frontier levels are ωB97M-V's in SMD. Atoms are numbered by their lines in that point's own structure, and angles are in degrees.", "free_energies": "A free energy adds to each method's energy the zero-point and thermal terms of a rigid rotor and harmonic oscillator, with Grimme's free-rotor entropy for soft modes, at 1 mol/L. Each state is the lowest arrangement that was found for it, with no symmetry number or entropy of conformers, so values are for one bond. Changes of conformer and of hydrogen bonds, the moves of protons away from an intermediate's centre or within the reactants' and products' complexes, and a metal's uptake of water are all taken to be fast.", "barriers_and_rates": "The barrier is the largest rise in free energy along the path, from the separate reactants, their complex, or any intermediate that is reached before that rise's top. B3LYP-D4, with estimated thermal terms, judges which minima off the path are so reached. But where such a minimum seemed deep enough to raise the barrier, and its way in lay within about 30 kJ/mol of that top, ωB97M-V at 25 °C settles it for all methods. Every method's barrier is along the path that is lowest by ωB97M-V, which needn't be its own lowest. Rates are Eyring's, with no tunnelling or recrossing. The continuum is that of pure water at 25 °C at every temperature, which is a rough stand-in for a hot or concentrated bath, and its own entropy is counted in the energy. Bringing molecules together costs a gas's entropy here, so a barrier from the separate reactants probably grows too fast with temperature, by roughly 15 kJ/mol in 100 K, and these rates give no reliable activation energy."}, "known_errors": "These calculations missed their check against measurements, in every method. On 31 measured rates of molecules in water, ωB97M-V's barriers are 13 kJ/mol (17%) off on average, which is over a hundredfold in rate. It orders 49 of 53 clearly different pairs of molecules' rates rightly, but its differences are about as far off as the measured ones are large. Against 19 etch rates of Si, Ge and their compounds, each taken as one site's barrier, it's 27 kJ/mol (30%) off, and orders only 16 of 21 clear pairs rightly, so it doesn't predict selectivities. Its 22 activation energies are 30 kJ/mol (51%) too low on average. No molecule tested an oxidation, fluoride's attack on Si, or any bond of Si or Ge but Si–O, and nothing tested HfO₂, ZrO₂, a low-k film or any III–V compound but AlN. For Si–O bonds, ωB97M-V's barriers are 13 kJ/mol (19%) too high on average for four methylsiloxanes with H₃O⁺ and OH⁻, but 30 (30%) too low against six etch rates of silica. In our own tests, three new searches in place of the one, with an earlier and less thorough way of following them up, moved 102 barriers by 4 kJ/mol (6%) on average, 13 of them by over 10, and by at most 26. Converging and vibrating the structures again in a triple-zeta basis on every atom moved 21 smaller cases' barriers by 1.2 kJ/mol (1.4%) on average, and by at most 4. The forces leave out the grid's response. Adding it, on a finer grid, moved 34 structures' free energies by 0.3 kJ/mol on average (0.4% of a typical barrier), and by at most 3.", "separate_reactants": {"about": "The zero of every level is the cluster alone at 1 mol/L, and the etchant together with its waters at 1 mol/L, each in the continuum.", "cluster": {"centre": "Si2", "centre's_charge": 1.73, "centre's_neighbours": [{"atoms": "Si2–O5", "group": "O(Si), which leaves", "length_ang": 1.656, "bond_order": 0.71, "charge": -1.01, "hydrogen_bonds_accepted": 0}, {"atoms": "Si2–C1", "group": "CH₃", "length_ang": 1.851, "bond_order": 0.82, "charge": -0.93, "angle_from_the_leaving_atom": 110}, {"atoms": "Si2–C3", "group": "CH₃", "length_ang": 1.852, "bond_order": 0.81, "charge": -0.93, "angle_from_the_leaving_atom": 107}, {"atoms": "Si2–O4", "group": "OH", "length_ang": 1.665, "bond_order": 0.75, "charge": -0.91, "hydrogen_bonds_accepted": 0, "angle_from_the_leaving_atom": 109}], "highest_filled_eV": -10.404, "lowest_empty_eV": 0.868}, "etchant_with_its_waters": {"molecules": "H₂PO₄⁻ + 3 H₂O", "highest_filled_eV": -10.132}}, "mechanism": "associative: the centre takes a new group, and the bond breaks afterwards", "lowest_path_found": [{"point": "the reactants' complex", "molecules": "Si₂C₂H₁₀O₂ + H₂PO₄⁻ + 3 H₂O", "free_energy_at_25_C_kJ_per_mol": {"ωB97M-V": 12.4, "PBE0-D3(BJ)": 8.9, "r²SCAN-D4": 7.0, "LC-ωPBE-D3(BJ)": 10.5, "ωB97M-V in C-PCM": 10.4}, "energy_without_thermal_terms_by_ωB97M-V_kJ_per_mol": -45.4, "centre": "Si2", "centre's_charge": 1.72, "centre's_neighbours": [{"atoms": "Si2–O5", "group": "O(Si), which leaves", "length_ang": 1.654, "bond_order": 0.71, "charge": -1.01, "hydrogen_bonds_accepted": 0}, {"atoms": "Si2–C1", "group": "CH₃", "length_ang": 1.856, "bond_order": 0.81, "charge": -0.93, "angle_from_the_leaving_atom": 109}, {"atoms": "Si2–C3", "group": "CH₃", "length_ang": 1.853, "bond_order": 0.82, "charge": -0.92, "angle_from_the_leaving_atom": 107}, {"atoms": "Si2–O4", "group": "OH", "length_ang": 1.658, "bond_order": 0.75, "charge": -0.91, "hydrogen_bonds_accepted": 1, "angle_from_the_leaving_atom": 108}]}, {"point": "saddle 1", "what": "Between the two ends of its descents, Si2–O7 forms and H25 moves from O9 to O4.", "unstable_mode_per_cm": "211i", "that_mode_mostly_changes": ["O9–H25", "O4–H25"], "free_energy_at_25_C_kJ_per_mol": {"ωB97M-V": 88.2, "PBE0-D3(BJ)": 89.3, "r²SCAN-D4": 83.3, "LC-ωPBE-D3(BJ)": 86.2, "ωB97M-V in C-PCM": 90.6}, "energy_without_thermal_terms_by_ωB97M-V_kJ_per_mol": 29.1, "note": "By ωB97M-V, with the thermal terms, it lies under a neighbouring minimum, and so is no barrier from that side.", "centre": "Si2", "centre's_charge": 1.65, "centre's_neighbours": [{"atoms": "Si2–O5", "group": "O(Si), which leaves", "length_ang": 1.802, "bond_order": 0.51, "charge": -1.02, "hydrogen_bonds_accepted": 1}, {"atoms": "Si2–C1", "group": "CH₃", "length_ang": 1.87, "bond_order": 0.81, "charge": -0.9, "angle_from_the_leaving_atom": 97}, {"atoms": "Si2–C3", "group": "CH₃", "length_ang": 1.878, "bond_order": 0.81, "charge": -0.89, "angle_from_the_leaving_atom": 93}, {"atoms": "Si2–O4", "group": "OH₂", "length_ang": 1.773, "bond_order": 0.57, "charge": -0.73, "hydrogen_bonds_accepted": 0, "angle_from_the_leaving_atom": 86}, {"atoms": "Si2–O7", "group": "O(P)", "length_ang": 1.892, "bond_order": 0.44, "charge": -1.02, "hydrogen_bonds_accepted": 0, "angle_from_the_leaving_atom": 168}], "other_changing_bonds": [{"atoms": "O4–H25", "length_ang": 1.106, "bond_order": 0.52}, {"atoms": "O9–H25", "length_ang": 1.336, "bond_order": 0.31}]}, {"point": "intermediate 1", "what": "an adduct", "molecules": "Si₂C₂H₁₂PO₆⁻ + 3 H₂O", "free_energy_at_25_C_kJ_per_mol": {"ωB97M-V": 92.4, "PBE0-D3(BJ)": 91.0, "r²SCAN-D4": 87.0, "LC-ωPBE-D3(BJ)": 90.5, "ωB97M-V in C-PCM": 97.7}, "energy_without_thermal_terms_by_ωB97M-V_kJ_per_mol": 26.5, "centre": "Si2", "centre's_charge": 1.65, "centre's_neighbours": [{"atoms": "Si2–O5", "group": "O(Si), which leaves", "length_ang": 1.796, "bond_order": 0.52, "charge": -1.02, "hydrogen_bonds_accepted": 1}, {"atoms": "Si2–C1", "group": "CH₃", "length_ang": 1.871, "bond_order": 0.82, "charge": -0.9, "angle_from_the_leaving_atom": 94}, {"atoms": "Si2–C3", "group": "CH₃", "length_ang": 1.872, "bond_order": 0.82, "charge": -0.9, "angle_from_the_leaving_atom": 96}, {"atoms": "Si2–O4", "group": "OH₂", "length_ang": 1.789, "bond_order": 0.55, "charge": -0.71, "hydrogen_bonds_accepted": 0, "angle_from_the_leaving_atom": 86}, {"atoms": "Si2–O7", "group": "O(P)", "length_ang": 1.899, "bond_order": 0.44, "charge": -1.02, "hydrogen_bonds_accepted": 0, "angle_from_the_leaving_atom": 170}]}, {"point": "saddle 2", "what": "Between the two ends of its descents, H21 moves from O4 to O14.", "unstable_mode_per_cm": "588i", "that_mode_mostly_changes": ["O4–H21", "O14–H21"], "free_energy_at_25_C_kJ_per_mol": {"ωB97M-V": 98.8, "PBE0-D3(BJ)": 94.5, "r²SCAN-D4": 87.8, "LC-ωPBE-D3(BJ)": 95.5, "ωB97M-V in C-PCM": 107.1}, "energy_without_thermal_terms_by_ωB97M-V_kJ_per_mol": 38.8, "centre": "Si2", "centre's_charge": 1.65, "centre's_neighbours": [{"atoms": "Si2–O5", "group": "O(Si), which leaves", "length_ang": 1.808, "bond_order": 0.5, "charge": -1.02, "hydrogen_bonds_accepted": 1}, {"atoms": "Si2–C1", "group": "CH₃", "length_ang": 1.874, "bond_order": 0.81, "charge": -0.9, "angle_from_the_leaving_atom": 93}, {"atoms": "Si2–C3", "group": "CH₃", "length_ang": 1.875, "bond_order": 0.82, "charge": -0.9, "angle_from_the_leaving_atom": 96}, {"atoms": "Si2–O4", "group": "OH", "length_ang": 1.745, "bond_order": 0.61, "charge": -0.78, "hydrogen_bonds_accepted": 1, "angle_from_the_leaving_atom": 87}, {"atoms": "Si2–O7", "group": "O(P)", "length_ang": 1.94, "bond_order": 0.41, "charge": -1.02, "hydrogen_bonds_accepted": 0, "angle_from_the_leaving_atom": 173}], "other_changing_bonds": [{"atoms": "O4–H21", "length_ang": 1.231, "bond_order": 0.4}, {"atoms": "O14–H21", "length_ang": 1.19, "bond_order": 0.44}]}, {"point": "intermediate 2", "what": "an adduct", "molecules": "Si₂C₂H₁₂PO₆⁻ + 3 H₂O", "free_energy_at_25_C_kJ_per_mol": {"ωB97M-V": 68.6, "PBE0-D3(BJ)": 72.0, "r²SCAN-D4": 70.2, "LC-ωPBE-D3(BJ)": 69.7, "ωB97M-V in C-PCM": 67.7}, "energy_without_thermal_terms_by_ωB97M-V_kJ_per_mol": 7.4, "centre": "Si2", "centre's_charge": 1.65, "centre's_neighbours": [{"atoms": "Si2–O5", "group": "O(Si), which leaves", "length_ang": 1.778, "bond_order": 0.54, "charge": -1.02, "hydrogen_bonds_accepted": 1}, {"atoms": "Si2–C1", "group": "CH₃", "length_ang": 1.873, "bond_order": 0.81, "charge": -0.89, "angle_from_the_leaving_atom": 99}, {"atoms": "Si2–C3", "group": "CH₃", "length_ang": 1.872, "bond_order": 0.81, "charge": -0.89, "angle_from_the_leaving_atom": 96}, {"atoms": "Si2–O4", "group": "OH", "length_ang": 1.721, "bond_order": 0.65, "charge": -0.82, "hydrogen_bonds_accepted": 2, "angle_from_the_leaving_atom": 89}, {"atoms": "Si2–O11", "group": "O(P)", "length_ang": 2.037, "bond_order": 0.33, "charge": -1.02, "hydrogen_bonds_accepted": 0, "angle_from_the_leaving_atom": 172}]}, {"point": "saddle 3", "what": "Between the two ends of its descents, Si2–O5 breaks.", "unstable_mode_per_cm": "78i", "that_mode_mostly_changes": ["Si2–O5"], "free_energy_at_25_C_kJ_per_mol": {"ωB97M-V": 96.5, "PBE0-D3(BJ)": 97.6, "r²SCAN-D4": 90.6, "LC-ωPBE-D3(BJ)": 98.2, "ωB97M-V in C-PCM": 86.8}, "energy_without_thermal_terms_by_ωB97M-V_kJ_per_mol": 38.0, "centre": "Si2", "centre's_charge": 1.67, "centre's_neighbours": [{"atoms": "Si2–O5", "group": "O(Si), which leaves", "length_ang": 2.577, "bond_order": 0.13, "charge": -1.04, "hydrogen_bonds_accepted": 2}, {"atoms": "Si2–C1", "group": "CH₃", "length_ang": 1.857, "bond_order": 0.83, "charge": -0.9, "angle_from_the_leaving_atom": 83}, {"atoms": "Si2–C3", "group": "CH₃", "length_ang": 1.855, "bond_order": 0.83, "charge": -0.91, "angle_from_the_leaving_atom": 85}, {"atoms": "Si2–O4", "group": "OH", "length_ang": 1.665, "bond_order": 0.74, "charge": -0.88, "hydrogen_bonds_accepted": 1, "angle_from_the_leaving_atom": 78}, {"atoms": "Si2–O11", "group": "O(P)", "length_ang": 1.753, "bond_order": 0.57, "charge": -0.98, "hydrogen_bonds_accepted": 0, "angle_from_the_leaving_atom": 171}]}, {"point": "the products' complex", "molecules": "SiC₂H₈PO₅⁻ + SiH₄O + 3 H₂O", "free_energy_at_25_C_kJ_per_mol": {"ωB97M-V": 20.6, "PBE0-D3(BJ)": 15.8, "r²SCAN-D4": 16.9, "LC-ωPBE-D3(BJ)": 19.1, "ωB97M-V in C-PCM": 17.8}, "energy_without_thermal_terms_by_ωB97M-V_kJ_per_mol": -37.8, "centre": "Si2", "centre's_charge": 1.71, "centre's_neighbours": [{"atoms": "Si2–O5", "group": "OH(Si), which leaves", "length_ang": 4.515, "bond_order": 0, "charge": -0.95, "hydrogen_bonds_accepted": 0}, {"atoms": "Si2–C1", "group": "CH₃", "length_ang": 1.846, "bond_order": 0.84, "charge": -0.91}, {"atoms": "Si2–C3", "group": "CH₃", "length_ang": 1.851, "bond_order": 0.82, "charge": -0.93}, {"atoms": "Si2–O4", "group": "OH", "length_ang": 1.661, "bond_order": 0.75, "charge": -0.89, "hydrogen_bonds_accepted": 1}, {"atoms": "Si2–O7", "group": "O(P)", "length_ang": 1.673, "bond_order": 0.68, "charge": -0.98, "hydrogen_bonds_accepted": 0}]}], "barrier": {"at_25_C_kJ_per_mol": {"ωB97M-V": 98.8, "PBE0-D3(BJ)": 97.6, "r²SCAN-D4": 90.6, "LC-ωPBE-D3(BJ)": 98.2, "ωB97M-V in C-PCM": 107.1}, "range_over_the_methods_kJ_per_mol": 16.5, "that_range_as_percent_of_ωB97M-V's_barrier": 17, "by_ωB97M-V_it_runs": "from the separate reactants to saddle 2", "its_parts_by_ωB97M-V_kJ_per_mol": {"energy_in_a_vacuum": -31.2, "the_continuum": 70.0, "zero_point_energy": 2.8, "thermal_enthalpy": -2.2, "minus_T_times_entropy": 59.4}, "the_same_rise_by_the_structures'_B3LYP-D4_kJ_per_mol": 101.4}, "rates": [{"celsius": 25, "barrier_by_ωB97M-V_kJ_per_mol": 98.8, "log10_of_the_rate_per_second_with_1_mol_per_L_of_etchant": {"ωB97M-V": -4.5, "PBE0-D3(BJ)": -4.3, "r²SCAN-D4": -3.1, "LC-ωPBE-D3(BJ)": -4.4, "ωB97M-V in C-PCM": -6.0}, "log10_of_the_dilute_rate_constant_from_the_separate_reactants_by_ωB97M-V_L_per_mol_s": -4.5}, {"celsius": 80, "barrier_by_ωB97M-V_kJ_per_mol": 110.1, "log10_of_the_rate_per_second_with_1_mol_per_L_of_etchant": {"ωB97M-V": -3.4, "PBE0-D3(BJ)": -3.2, "r²SCAN-D4": -2.1, "LC-ωPBE-D3(BJ)": -3.2, "ωB97M-V in C-PCM": -4.7}}, {"celsius": 160, "barrier_by_ωB97M-V_kJ_per_mol": 126.7, "log10_of_the_rate_per_second_with_1_mol_per_L_of_etchant": {"ωB97M-V": -2.3, "PBE0-D3(BJ)": -2.0, "r²SCAN-D4": -1.1, "LC-ωPBE-D3(BJ)": -2.1, "ωB97M-V in C-PCM": -3.3}}], "another_path": {"mechanism": "direct: no adduct of the new group was found to lie on the path", "points": ["the reactants' complex", {"point": "saddle 4", "what": "Between the two ends of its descents, Si2–O11 forms, Si2–O5 breaks and H21 moves from O4 to O5.", "unstable_mode_per_cm": "152i", "that_mode_mostly_changes": ["Si2–O5", "O5–H21"], "free_energy_at_25_C_kJ_per_mol": {"ωB97M-V": 99.9, "PBE0-D3(BJ)": 97.3, "r²SCAN-D4": 94.6, "LC-ωPBE-D3(BJ)": 100.8, "ωB97M-V in C-PCM": 91.5}, "energy_without_thermal_terms_by_ωB97M-V_kJ_per_mol": 39.6, "centre": "Si2", "centre's_charge": 1.68, "centre's_neighbours": [{"atoms": "Si2–O5", "group": "O(Si), which leaves", "length_ang": 2.435, "bond_order": 0.17, "charge": -1.06, "hydrogen_bonds_accepted": 1}, {"atoms": "Si2–C1", "group": "CH₃", "length_ang": 1.856, "bond_order": 0.83, "charge": -0.91, "angle_from_the_leaving_atom": 88}, {"atoms": "Si2–C3", "group": "CH₃", "length_ang": 1.854, "bond_order": 0.83, "charge": -0.91, "angle_from_the_leaving_atom": 86}, {"atoms": "Si2–O4", "group": "OH", "length_ang": 1.685, "bond_order": 0.7, "charge": -0.86, "hydrogen_bonds_accepted": 2, "angle_from_the_leaving_atom": 72}, {"atoms": "Si2–O11", "group": "O(P)", "length_ang": 1.745, "bond_order": 0.57, "charge": -0.98, "hydrogen_bonds_accepted": 0, "angle_from_the_leaving_atom": 166}], "other_changing_bonds": [{"atoms": "O5–H21", "length_ang": 1.801, "bond_order": 0.07}], "other_imaginary_modes_counted_as_real_per_cm": ["23i"]}, "the products' complex"], "barrier_at_25_C_kJ_per_mol": {"ωB97M-V": 99.9, "PBE0-D3(BJ)": 97.3, "r²SCAN-D4": 94.6, "LC-ωPBE-D3(BJ)": 100.8, "ωB97M-V in C-PCM": 91.5}}, "net_reaction": {"about": "That bond's reaction with the neutral reagent, between separate molecules in the continuum with no explicit water, each at 1 mol/L but for water, which is pure. Against eight measured equilibria, ωB97M-V's net reactions are 28 kJ/mol (109%) too favourable for the four in which HF replaces a borate's OH, and 6 (47%) off on average for the rest.", "smiles": "C[Si](C)(O)O[SiH3] + O=P(O)(O)O >> C[Si](C)(O)OP(=O)(O)O + O[SiH3]", "free_energy_at_25_C_kJ_per_mol": {"ωB97M-V": 4.8, "PBE0-D3(BJ)": 3.6, "r²SCAN-D4": 5.1, "LC-ωPBE-D3(BJ)": 3.9, "CCSD(T)": 5.8, "ωB97M-V in C-PCM": 4.5}, "energy_without_thermal_terms_by_ωB97M-V_kJ_per_mol": -1.6}, "other_saddles_or_held_points": {"about": "These are the structures' own B3LYP-D4 energies, with no thermal terms, above the reactants' complex. None is on the paths above.", "list": [{"between": ["the products' complex", "intermediate 1"], "is_a_saddle": true, "energy_kJ_per_mol": 111.5, "changing_bonds_ang": ["Si–O 1.86", "O–H 1.51", "O–H 1.56", "O–H 1.03", "O–H 1.21", "O–H 1.04", "O–H 1.21"]}]}, "starts_in_the_search": 10031, "series": ["Si–OSiH₃, with OH or CH₃ on the centre, in which what changes is the number of CH₃ groups on the centre", "Si(CH₃)₂(OH)–OSiH₃ with each etchant"], "structures_ang": {"the separate cluster": ["C 1.816 -0.367 -0.385", "Si -0.008 -0.113 -0.574", "C -0.929 -1.588 -1.212", "O -0.174 1.186 -1.602", "O -0.674 0.280 0.891", "Si -0.570 1.307 2.169", "H 2.277 -0.633 -1.350", "H 2.020 -1.183 0.328", "H 2.305 0.546 -0.009", "H -0.834 -2.437 -0.515", "H -0.529 -1.900 -2.190", "H -2.001 -1.363 -1.333", "H -1.065 1.419 -1.903", "H 0.836 1.416 2.635", "H -1.414 0.773 3.263", "H -1.056 2.657 1.786"], "the reactants' complex": ["C -2.603 0.670 1.311", "Si -1.937 1.551 -0.181", "C -3.083 2.832 -0.870", "O -0.510 2.313 0.183", "O -1.644 0.454 -1.383", "Si -1.267 -1.052 -1.899", "O 0.674 -1.016 0.829", "P 1.814 -0.056 1.408", "O 1.101 1.172 1.912", "O 2.699 -0.791 2.378", "O 2.737 0.303 0.148", "O 3.740 -3.126 1.550", "O 1.531 1.901 -1.616", "O 1.635 -3.285 -0.170", "H -2.812 1.386 2.123", "H -3.543 0.148 1.065", "H -1.884 -0.075 1.685", "H -3.316 3.597 -0.112", "H -4.030 2.373 -1.198", "H -2.629 3.337 -1.738", "H 2.448 -3.343 0.394", "H 0.175 -1.136 -2.235", "H -2.053 -1.329 -3.128", "H -1.604 -2.073 -0.880", "H 0.081 1.892 0.880", "H 3.690 -3.756 2.284", "H 0.729 2.124 -1.084", "H 3.392 -2.267 1.916", "H 1.198 1.403 -2.378", "H 2.290 0.878 -0.542", "H 1.018 -1.867 0.424", "H 1.959 -3.160 -1.075"], "saddle 1": ["C 2.477 1.325 -0.768", "Si 0.951 0.607 0.042", "C 1.000 0.163 1.866", "O -0.476 0.560 -1.008", "O 1.215 -1.101 -0.465", "Si 1.943 -1.877 -1.701", "O 0.307 2.327 0.494", "P -1.125 2.910 0.685", "O -1.960 2.410 -0.514", "O -1.117 4.386 0.921", "O -1.749 2.225 2.004", "O -0.918 -2.359 0.665", "O -2.573 -0.330 1.650", "O -1.624 -1.659 -1.881", "H 2.302 1.452 -1.850", "H 3.344 0.656 -0.650", "H 2.737 2.309 -0.355", "H 1.594 -0.744 2.052", "H 1.429 0.999 2.439", "H -0.012 -0.008 2.259", "H -0.862 -0.296 -1.361", "H 1.439 -3.274 -1.758", "H 1.673 -1.225 -3.011", "H 3.420 -1.927 -1.520", "H -1.238 1.355 -0.898", "H -0.039 -2.019 0.361", "H -3.280 -0.307 0.987", "H -0.743 -3.168 1.167", "H -1.960 -1.036 1.338", "H -2.005 1.270 1.873", "H -1.589 -2.139 -1.023", "H -2.564 -1.485 -2.041"], "intermediate 1": ["C 0.430 -0.223 1.915", "Si 1.020 0.390 0.249", "C 2.717 1.119 -0.052", "O -0.163 0.447 -1.092", "O 1.423 -1.251 -0.357", "Si 2.337 -1.820 -1.587", "O 0.386 2.139 0.634", "P -0.978 2.879 0.604", "O -1.798 2.280 -0.550", "O -0.833 4.366 0.622", "O -1.748 2.509 1.987", "O -0.416 -3.156 0.331", "O -3.484 0.163 -0.175", "O -1.735 -1.526 -1.463", "H -0.661 -0.386 1.879", "H 0.620 0.524 2.700", "H 0.900 -1.175 2.202", "H 3.518 0.375 0.078", "H 2.773 1.493 -1.090", "H 2.915 1.973 0.612", "H -0.692 -0.414 -1.303", "H 1.824 -3.156 -1.988", "H 2.293 -0.922 -2.772", "H 3.761 -1.974 -1.184", "H -0.868 1.201 -1.014", "H -0.707 -3.026 1.246", "H -4.341 0.357 -0.583", "H 0.306 -2.493 0.197", "H -2.948 0.988 -0.287", "H -1.951 1.563 2.073", "H -1.426 -2.200 -0.812", "H -2.475 -1.042 -1.018"], "saddle 2": ["C 0.433 -0.257 1.867", "Si 1.009 0.335 0.184", "C 2.705 1.083 -0.093", "O -0.130 0.361 -1.138", "O 1.456 -1.327 -0.369", "Si 2.365 -1.891 -1.602", "O 0.367 2.118 0.597", "P -0.990 2.853 0.540", "O -1.815 2.302 -0.629", "O -0.857 4.348 0.578", "O -1.712 2.353 1.920", "O -0.483 -3.138 0.233", "O -3.499 0.217 -0.336", "O -1.722 -1.436 -1.382", "H -0.656 -0.432 1.841", "H 0.621 0.501 2.641", "H 0.917 -1.199 2.163", "H 3.512 0.343 0.026", "H 2.764 1.482 -1.121", "H 2.894 1.921 0.592", "H -0.874 -0.605 -1.306", "H 1.848 -3.222 -2.018", "H 2.333 -0.986 -2.783", "H 3.788 -2.060 -1.201", "H -0.769 1.134 -1.115", "H -0.744 -3.075 1.164", "H -2.912 1.022 -0.382", "H 0.295 -2.529 0.138", "H -3.675 0.086 0.608", "H -2.553 2.807 2.088", "H -1.424 -2.156 -0.752", "H -2.492 -0.952 -0.952"], "intermediate 2": ["C 2.288 1.148 -0.878", "Si 0.880 0.092 -0.239", "C 0.194 -1.336 -1.236", "O -0.055 0.723 1.060", "O 1.776 -0.902 0.932", "Si 3.246 -1.602 1.012", "O -0.669 3.721 -2.061", "P -1.140 2.552 -1.265", "O -2.648 2.260 -1.688", "O -1.191 2.940 0.291", "O -0.359 1.251 -1.367", "O -2.387 -0.673 1.415", "O -3.631 -0.071 -0.942", "O -0.219 -2.496 2.217", "H 2.249 1.212 -1.976", "H 3.286 0.784 -0.587", "H 2.179 2.174 -0.490", "H 0.805 -2.244 -1.123", "H 0.123 -1.081 -2.304", "H -0.825 -1.570 -0.888", "H 0.356 0.532 1.917", "H 3.182 -2.744 1.960", "H 3.687 -2.114 -0.314", "H 4.283 -0.652 1.497", "H -3.006 1.368 -1.385", "H -0.803 2.183 0.815", "H -1.606 -0.077 1.311", "H -2.880 -0.321 2.172", "H -3.213 -0.336 -0.084", "H -3.355 -0.752 -1.576", "H 0.489 -1.963 1.796", "H -1.037 -2.005 2.010"], "saddle 3": ["C -1.770 0.127 0.615", "Si -0.633 0.180 -0.853", "C -0.696 1.687 -1.934", "O 0.822 -0.629 -0.835", "O 0.778 1.663 0.713", "Si 0.401 3.172 1.128", "O -2.097 -3.214 -2.963", "P -1.238 -2.575 -1.946", "O 0.307 -2.775 -2.265", "O -1.495 -3.208 -0.525", "O -1.438 -1.033 -1.830", "O 0.193 -2.810 1.417", "O 0.880 -0.357 2.420", "O 3.028 0.868 -0.214", "H -1.601 0.935 1.334", "H -1.685 -0.838 1.136", "H -2.801 0.205 0.232", "H -1.210 2.515 -1.422", "H -1.238 1.471 -2.868", "H 0.319 2.024 -2.190", "H 1.659 -0.164 -0.601", "H -1.075 3.406 1.196", "H 0.940 3.553 2.472", "H 0.935 4.187 0.166", "H 0.820 -2.060 -1.794", "H -0.832 -3.002 0.220", "H 0.421 -1.897 1.739", "H -0.110 -3.290 2.202", "H 1.801 -0.387 2.717", "H 0.833 0.431 1.793", "H 2.230 1.314 0.227", "H 3.551 0.499 0.513"], "the products' complex": ["C -1.032 0.727 2.284", "Si -0.295 -0.389 1.012", "C -1.032 -2.085 0.928", "O 1.328 -0.470 1.354", "O -3.637 -0.100 -2.010", "Si -4.077 0.653 -0.615", "O -0.491 0.353 -0.475", "P 0.008 0.224 -1.988", "O 1.042 1.283 -2.244", "O 0.657 -1.236 -2.085", "O -1.201 0.218 -2.880", "O 2.762 1.887 1.506", "O 3.503 1.201 -1.111", "O 2.921 -1.369 -0.676", "H -0.548 1.716 2.263", "H -2.111 0.863 2.113", "H -0.896 0.296 3.289", "H -0.509 -2.703 0.182", "H -2.096 -2.032 0.649", "H -0.956 -2.586 1.907", "H 1.924 -0.947 0.728", "H -3.758 -0.166 0.582", "H -3.409 1.973 -0.471", "H -5.547 0.849 -0.666", "H -2.686 -0.002 -2.323", "H 1.542 -1.339 -1.635", "H 3.443 1.810 2.192", "H 2.241 1.052 1.566", "H 2.616 1.286 -1.549", "H 3.350 1.532 -0.197", "H 3.623 -2.028 -0.775", "H 3.321 -0.471 -0.855"], "saddle 4": ["C 2.409 0.848 -1.124", "Si 0.673 0.416 -0.631", "C -0.052 -1.140 -1.330", "O 0.154 0.978 0.870", "O 1.630 -1.014 1.092", "Si 3.158 -1.409 1.397", "O -1.133 3.900 -2.163", "P -1.339 2.679 -1.352", "O -2.723 2.032 -1.722", "O -1.375 3.002 0.206", "O -0.241 1.596 -1.536", "O -2.160 -0.451 1.717", "O -3.545 -0.124 -0.560", "O -0.367 -2.534 1.830", "H 2.405 1.416 -2.068", "H 3.022 -0.054 -1.268", "H 2.891 1.471 -0.354", "H 0.585 -2.013 -1.141", "H -0.175 -1.015 -2.418", "H -1.047 -1.331 -0.901", "H 0.671 0.449 1.520", "H 3.279 -2.347 2.558", "H 3.832 -2.094 0.248", "H 4.020 -0.230 1.728", "H -3.009 1.185 -1.228", "H -0.841 2.345 0.729", "H -1.623 -1.283 1.762", "H -1.480 0.219 1.502", "H -3.069 -0.302 0.299", "H -4.479 -0.020 -0.323", "H 0.430 -1.985 1.531", "H -0.498 -3.189 1.129"]}, "run_times": ["search by a learned potential (OrbMol-v2) plus a model of solvation (32 atoms): 1,128 s on 32 vCPUs (AMD EPYC).", "convergence of saddles, with the descents to their ends, by B3LYP-D4 in C-PCM water, in PySCF, 6 runs (32 atoms): 814 to 3,005 s each on 16 vCPUs (AMD EPYC, Intel Xeon).", "relaxation of the lowest candidates by B3LYP-D4 in C-PCM water, in PySCF, 4 runs (32 atoms): 482 to 934 s each on 16 vCPUs (AMD EPYC).", "vibrations by B3LYP-D4 in C-PCM water, in PySCF, 8 runs (32 atoms): 782 to 1,580 s each on 32 vCPUs (AMD EPYC, Intel Xeon).", "def2-TZVPD single points in PySCF, in four functionals in SMD water, and in ωB97M-V also in C-PCM and a vacuum, 12 runs (32 atoms): 823 to 1,698 s each on 8 vCPUs (AMD EPYC, Intel Xeon).", "search by a learned potential (OrbMol-v2) plus a model of solvation, 3 runs (16 to 18 atoms): 130 to 438 s each on 16 vCPUs (AMD EPYC, Intel Xeon).", "relaxation of the lowest candidates by B3LYP-D4 in C-PCM water, in PySCF, 4 runs (6 to 16 atoms): 17 to 199 s each on 4 vCPUs (AMD EPYC).", "vibrations by B3LYP-D4 in C-PCM water, in PySCF, 3 runs (16 to 18 atoms): 156 to 224 s each on 16 vCPUs (AMD EPYC).", "search by a learned potential (OrbMol-v2) plus a model of solvation, 2 runs (6 to 8 atoms): 18 to 161 s each on 4 vCPUs (AMD EPYC).", "vibrations by B3LYP-D4 in C-PCM water, in PySCF, 2 runs (6 to 8 atoms): 21 to 79 s each on 4 vCPUs (AMD EPYC).", "relaxation of the lowest candidates by B3LYP-D4 in C-PCM water, in PySCF (18 atoms): 246 s on 8 vCPUs (AMD EPYC).", "def2-TZVPD single points in PySCF, in four functionals in SMD water, and in ωB97M-V also in C-PCM and a vacuum, 5 runs (6 to 18 atoms): 39 to 377 s each on 4 vCPUs (AMD EPYC)."]}